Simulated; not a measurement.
{"formula": "NaGe3P3", "space_group": "Pmc2_1", "property": "the band gap in LAK, TASK, mTASK or HLE17, semilocal stand-ins for a hybrid", "method": {"name": "a meta-GGA made for gaps, starting from the crystal as relaxed in r²SCAN", "program": "VASP 6.6.1", "settings": {"functional": "mTASK"}, "run_in": "mTASK", "in_general": "Each meta-GGA is self-consistent on the ground state's structure and magnetic order, without spin–orbit coupling. Against measured gaps, our mean signed errors for s–p semiconductors and for insulators over 4.5 eV were: TASK +0.1 and −0.5 eV, mTASK +0.4 and +0.5, LAK −0.2 and −2.4, HLE17 −0.3 and −1.7, and r²SCAN −0.6 and −2.5. All were low for oxides with empty d shells, and TASK averaged −0.7 in oxides and fluorides. VASP gives the levels, and our own scripts find the band edges. Any check in GPAW calls Libxc through a wrapper of our own for LAK and HLE17, and makes some of its PAW files afresh."}, "structure": {"cell": {"a": 3.63, "b": 8.412, "c": 10.444}, "sites": [["Na", "2a", 0, 0.1345, 0], ["Ge", "2a", 0, 0.2053, 0.2854], ["Ge", "2a", 0, 0.502, 0.8508], ["Ge", "2b", 0.5, 0.317, 0.5853], ["P", "2a", 0, 0.2725, 0.7209], ["P", "2b", 0.5, 0.129, 0.4226], ["P", "2b", 0.5, 0.434, 0.9875]], "relaxed_in": "r²SCAN", "starting_structure": "a measured one from the Crystallography Open Database"}, "values": {"band_gap_in_mTASK_in_eV": 2.08, "excess_of_the_least_direct_gap_over_the_band_gap_in_mTASK_in_eV": 0.28}, "notes_on_the_results": {"notes": ["Band gap in mTASK, by VASP, on the structure that r²SCAN gave: 2.08 eV, indirect, from a point near k = (0, 0, 0.44) to the zone-boundary point k = (0.5, 0, 0). The least direct gap is 2.36 eV, at a point near k = (0, 0, 0.44). Here k is in the reciprocal axes of the conventional cell.", "Band gap in r²SCAN itself, by our DFT code in the ground state: 1.39 eV, indirect, from the zone-boundary point k = (0, 0.5, 0) to the zone-boundary point k = (0.5, 0, 0)."]}, "run_times": {"this_calculation": ["VASP, mTASK ground state and band-edge search (14 atoms, 32 k-points): 7.0 min on 16 vCPUs (AMD EPYC)."]}}